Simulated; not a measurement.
{"formula": "Ca3MgAg", "space_group": "P2_1/m", "property": "relaxed structure and formation energy", "method": {"name": "r²SCAN", "program": "dft", "known_error": "On alloys and other crystals with few anions or none in our tests, it missed measured formation enthalpies by 0.05 eV per atom and volumes by 1.5% on average. Its competing phases and elements may have used any of our builds. Put on one zero, their energies agreed within 0.13 meV per atom in nine of ten, but about one magnetic run in fifty ended in another state."}, "notes": ["A learned potential took the relaxation's first steps, and DFT finished it. No distortion of lower symmetry was looked for, except any that an order of spins or orbitals brings, so the crystal may be unstable against one.", "The hull is built from a list of measured and predicted phases of these elements, in the same method. Most of those were relaxed by a learned potential and then loosely by DFT, which in a few left the potential's cell as it was.", "In our tests the cohesive energies of 22 transition metals missed by 0.4 eV per atom on average, and a compound carries its elements' errors in proportion.", "The states at the Fermi level are averaged over about 0.1 eV.", "A label such as Ca1 counts that element's sites, in the structure's order.", "The formation energy is relative to fcc Ca, hcp Mg and fcc Ag.", "Our list of phases has no other structure of this formula, so none was compared."], "structure": {"cell": {"a": 8.006, "b": 4.906, "c": 8.918, "beta": 111.48}, "sites": [["Ca", "2e", 0.0535, 0.25, 0.2357], ["Ca", "2e", 0.3163, 0.25, 0.9312], ["Ca", "2e", 0.6454, 0.25, 0.4016], ["Mg", "2e", 0.6831, 0.25, 0.8118], ["Ag", "2e", 0.0591, 0.25, 0.5855]], "relaxed_in": "r²SCAN", "before_relaxation": {"source": "a calculated one from the Alexandria database", "space_group": "P2_1/m", "cell": {"a": 7.616, "b": 5.116, "c": 8.919, "beta": 111.33}, "sites": [["Ca", "2e", 0.0531, 0.25, 0.2415], ["Ca", "2e", 0.3148, 0.25, 0.9403], ["Ca", "2e", 0.6363, 0.25, 0.3971], ["Mg", "2e", 0.6951, 0.25, 0.815], ["Ag", "2e", 0.0641, 0.25, 0.5902]]}}, "values": {"formation_energy_eV_per_atom": -0.112, "energy_above_hull_meV_per_atom": 69, "cohesive_energy_eV_per_atom": 2.28, "band_gap_eV": 0.0, "states_at_fermi_level_per_eV_per_atom": 0.73, "unenhanced_sommerfeld_coefficient_mJ_per_K2_per_mol_of_atoms": 1.72, "density_g_per_cm3": 2.57, "volume_Å3_per_atom": 32.59, "magnetic_order": "none", "dimensions_of_bonding": 3, "is_polar": false, "nearest_neighbours_Å": {"Ag–Ag": 2.86, "Ca–Ag": 3.02, "Ca–Mg": 3.36}, "neighbours": {"Ca1": "3 Ag (1 at 3.10 and 2 at 3.23 Å), 3 Mg (2 at 3.36 and 1 at 3.86 Å) and 6 Ca at 3.71 to 4.07 Å", "Ca2": "1 Ag at 3.02 Å, 3 Mg (2 at 3.36 and 1 at 3.47 Å) and 8 Ca at 3.68 to 4.06 Å [distorted cuboctahedron]", "Ca3": "3 Ag (1 at 3.11 and 2 at 3.38 Å), 3 Mg (1 at 3.56 and 2 at 3.59 Å) and 8 Ca at 3.95 to 4.18 Å", "Mg": "9 Ca at 3.36 to 3.86 Å", "Ag": "2 Ag at 2.86 Å and 7 Ca at 3.02 to 3.38 Å"}, "lowest_mixture_of_other_formulas": [{"formula": "Ca4MgAg", "space_group": "F-43m", "share_of_atoms": 0.545, "formation_energy_eV_per_atom": -0.155, "structure_is_by_analogy": true}, {"formula": "Ca5Ag3", "space_group": "I4/mcm", "share_of_atoms": 0.291, "formation_energy_eV_per_atom": -0.257, "structure_is_from": "the Materials Project"}, {"formula": "CaMg2", "space_group": "P6_3/mmc", "share_of_atoms": 0.164, "formation_energy_eV_per_atom": -0.131, "structure_is_from": "the Materials Project"}], "energy_above_that_mixture_meV_per_atom": 69}, "notes_on_the_results": {"notes": ["No lower state came from starting with parallel or opposed spins. The first, coarse run had moments, which died in the relaxation."]}, "run_times": {"relaxation_and_ground_state": ["The learned potential PET-MAD, first guess at the structure, which DFT may not use (10 atoms): 11 s on 4 vCPUs (AMD EPYC).", "r²SCAN single point, 2 runs (10 atoms): 14 s (96 k-points, light settings) and 29 s (36 k-points, spin-polarised) on 4 vCPUs (Intel Xeon).", "r²SCAN single point, 10 runs (10 atoms): from 11 s to 16 s (both of those: 96 k-points, spin-polarised, light settings) on 16 vCPUs (AMD EPYC), summing to 2.1 min.", "r²SCAN relaxation, 2 runs (10 atoms): 22 s (270 k-points, 4 steps) and 42 s (120 k-points, spin-polarised, 6 steps) on 16 vCPUs (AMD EPYC).", "r²SCAN single point with band energies (10 atoms, 140 k-points, bands at 216 k-points): 14 s on 16 vCPUs (AMD EPYC).", "Together these used 59 vCPU-minutes."]}}